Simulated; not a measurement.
{"formula": "Hf3Zr3FeGa2", "space_group": "P-62m", "property": "Bader charges", "method": {"name": "r²SCAN, with Bader's analysis of the density", "program": "our DFT code", "known_error": "In our tests on over 100 crystals, our DFT code's and VASP's mean charges of an element differed by 0.01 e in the median, and by about 0.3 e at most, in perchlorates, where our DFT code's match a calculation with all the electrons."}, "notes": ["A Bader charge is not an oxidation state: in a salt it's usually smaller, and in an alloy it also counts how the atoms share the space.", "Our own script averages the atoms' charges, and gives any maximum of the density on a bond between two like atoms of a non-metal or metalloid to those atoms.", "Electrons between the atoms, as in an electride, count as an atom's unless the density has a maximum there.", "The values leave out spin–orbit coupling.", "The remaining notes are on the crystal's structure and ground state.", "r²SCAN puts the magnetic metals Cr, Fe and Co too low in energy beside many of their compounds, so one that has been made can seem unstable, most of all where that element is among its competing phases.", "r²SCAN can give a metal moments that are too large, or that the real one lacks, and can choose the wrong order."], "caution": "The crystal's structure or ground state is in some doubt; see the notes after the results.", "structure": {"cell": {"a": 7.81, "c": 3.319}, "sites": [["Hf", "3f", 0.3987, 0, 0], ["Zr", "3g", 0.7474, 0, 0.5], ["Fe", "1a", 0, 0, 0], ["Ga", "2d", "1/3", "2/3", 0.5]], "relaxed_in": "r²SCAN", "starting_structure": "a calculated one from the Open Quantum Materials Database"}, "values": {"mean_charges_e": {"Hf": 0.81, "Zr": 0.93, "Fe": -1.96, "Ga": -1.62}, "mean_basin_volumes_Å3": {"Hf": 18.8, "Zr": 17.0, "Fe": 20.5, "Ga": 23.7}}, "ground_state": {"method": "r²SCAN", "program": "our DFT code", "energy_above_hull_meV_per_atom": 79, "magnetic_order": "antiferromagnetic"}, "notes_on_the_results": {"notes": ["The remaining notes are on the crystal's structure and ground state.", "In its magnetic order, a distortion shifts atoms by up to 0.01 Å, which is averaged out in the structure that is given."]}, "run_times": {"this_property": ["Our DFT code, r²SCAN single point with Bader charges (18 atoms, 360 k-points, spin-polarised): 6.1 min on 16 vCPUs (Intel Xeon)."]}}